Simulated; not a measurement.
{"formula": "La2C2Cl", "space_group": "C2/c", "property": "Bader charges", "method": {"name": "r²SCAN, with Bader's analysis of the density", "program": "our DFT code", "known_error": "In our tests on over 100 crystals, our DFT code's and VASP's mean charges of an element differed by 0.01 e in the median, and by about 0.3 e at most, in perchlorates, where our DFT code's match a calculation with all the electrons."}, "notes": ["A Bader charge is not an oxidation state: in a salt it's usually smaller, and in an alloy it also counts how the atoms share the space.", "Our own script averages the atoms' charges, and gives any maximum of the density on a bond between two like atoms of a non-metal or metalloid to those atoms.", "Electrons between the atoms, as in an electride, count as an atom's unless the density has a maximum there."], "values": {"mean_charges_e": {"La": 1.64, "C": -1.2, "Cl": -0.88}, "mean_basin_volumes_Å3": {"La": 22.8, "C": 15.1, "Cl": 29.8}}, "structure": {"cell": {"a": 14.952, "b": 4.243, "c": 6.78, "beta": 101.35}, "sites": [["La", "8f", 0.1484, 0.2017, 0.1529], ["C", "8f", 0.2225, 0.3623, 0.5273], ["Cl", "4e", 0, 0.7118, 0.25]], "relaxed_in": "r²SCAN", "starting_structure": "a calculated one from the Materials Project"}, "ground_state": {"method": "r²SCAN", "program": "our DFT code", "energy_above_hull_meV_per_atom": 0, "magnetic_order": "none"}, "run_times": {"this_property": ["Our DFT code, r²SCAN single point with Bader charges (10 atoms, 432 k-points): 14 s on 16 vCPUs (AMD EPYC)."]}}